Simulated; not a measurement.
{"material": "amorphous Nb₀.₈Hf₀.₂O₂.₄ on GaN", "family": "amorphous insulators on GaN and silicon carbide", "design": {"channel": "GaN", "host": "Nb", "guest": "Hf", "share": 0.2, "nitrogen": 0}, "what": "one cell of amorphous Nb₀.₈Hf₀.₂O₂.₄", "formula": "Hf6Nb24O72", "method": "Quenched from the melt with the learned potential PET-MAD, which also gave the vibrations, and relaxed with its cell in r²SCAN (our DFT code). The gap with vibrations is from one snapshot, so its difference from the gap at rest is noisy. A gap is at Γ. It passes over one filled level for every 20 anions, and up to as many empty ones that are spread over fewer than ten atoms. Our DFT code is version 0.2.0, and VASP is version 6.6.1, in our patched build r10. PET-MAD gives forces in two ways, as the gradient of its energy and by a quicker direct prediction, which needn't agree with it. This cell was quenched with the gradient, and the glasses in the method's own check against measurements with the direct forces. The optical permittivity is from r²SCAN in VASP.", "check_against_measurements": {"summary": "Barriers for holes were compared with 18 photoemission values from three groups, mostly of simple oxides on GaN. A change of insulator within one group's values was 0.63 eV off, against 1.03 eV for predicting no change, but among the metal oxides alone it was hardly better than predicting no change. Barriers for electrons failed the same check (1.6 eV off, no better than no change), and oxynitrides, the interface's own dipole and the other properties are unchecked.", "properties": {"barrier for holes": {"bar": "missed, with an error in a change of 0.63 eV, where 0.5 was allowed and predicting no change gives 1.03", "least_change_taken_as_resolved": "0.65 eV"}}, "failed": {"barrier for electrons": "an error in a change of 1.63 eV, against a bar of 0.50 and 1.60 for predicting no change"}}, "known_limit": "Against 12 measured cases on GaN and SiC, ten of this method's conduction edges were within about 0.8 eV, as often high as low. MgO's was about 3 eV too low, and that of an oxide of Al and Ti 1.5 eV too high. So a change in the barrier for electrons between insulators was no better than predicting none.", "caveats": ["By our own rule, a cell is partly crystallised if its cations' strongest Bragg peak is over half a perfect crystal's. Glassy ones have 0.15 to 0.4 of it, and some lie between.", "The hybrid's gaps of these glasses can miss those of real films by about 2 eV either way. Silica's is 9.9 eV against a measured 8.9 (Afanas'ev and Stesmans, 2000), and MgO's barriers on GaN are 2.3 eV for holes and 0.1 for electrons, against a measured 1.2 and 2.8 (Supardan and colleagues, 2019)."], "quench_ps": 13.8, "partly_crystallised": false, "density_g_cm3": 4.406, "optical_permittivity_zz": 3.831, "gap_ev": {"r2scan": 3.447, "hse06": 4.482, "dielectric_dependent_pbe0": 5.347, "dielectric_dependent_pbe0_with_vibrations": 5.163}, "cations": {"Hf": {"anions_around": 6.0, "median_bond_angstrom": 2.089}, "Nb": {"anions_around": 5.375, "median_bond_angstrom": 1.947}}, "largest_force_left_ev_angstrom": 0.039, "structure_from_learned_potential": {"lattice_angstrom": [[11.93, 0.0, 0.0], [0.0, 11.93, 0.0], [0.0, 0.0, 11.93]], "sites_fractional": [["O", 0.3199, 0.4203, 0.4458], ["O", 0.5773, 0.1557, 0.0566], ["O", 0.0051, 0.3995, 0.7722], ["O", 0.4986, 0.8063, 0.9042], ["Nb", 0.6787, 0.4683, 0.882], ["O", 0.0877, 0.0027, 0.4759], ["O", 0.6554, 0.4599, 0.7329], ["O", 0.0361, 0.1212, 0.2517], ["O", 0.1721, 0.8017, 0.5931], ["Nb", 0.917, 0.3457, 0.9025], ["Hf", 0.7399, 0.1323, 0.9973], ["Nb", 0.0537, 0.5145, 0.6779], ["O", 0.1922, 0.5425, 0.3211], ["O", 0.0068, 0.9579, 0.7396], ["Hf", 0.3255, 0.1425, 0.7556], ["O", 0.5571, 0.39, 0.9609], ["O", 0.9104, 0.0639, 0.0502], ["Nb", 0.4214, 0.9574, 0.5342], ["O", 0.6406, 0.1015, 0.2974], ["O", 0.2082, 0.9405, 0.2539], ["O", 0.9574, 0.8254, 0.9242], ["O", 0.3853, 0.2825, 0.1326], ["O", 0.9447, 0.803, 0.581], ["O", 0.2805, 0.6233, 0.5094], ["Nb", 0.3546, 0.8572, 0.9139], ["O", 0.8755, 0.8315, 0.1606], ["Nb", 0.0445, 0.6096, 0.2945], ["Nb", 0.8375, 0.8015, 0.3044], ["O", 0.3111, 0.3108, 0.6839], ["O", 0.3792, 0.2187, 0.8999], ["O", 0.67, 0.2382, 0.649], ["O", 0.0817, 0.7508, 0.3669], ["O", 0.0055, 0.4556, 0.3561], ["O", 0.3977, 0.9279, 0.3851], ["Nb", 0.4775, 0.2617, 0.0087], ["Hf", 0.5725, 0.5495, 0.603], ["O", 0.1482, 0.4239, 0.5576], ["Hf", 0.2991, 0.7056, 0.6612], ["Nb", 0.399, 0.3312, 0.2862], ["Nb", 0.3341, 0.8768, 0.2288], ["O", 0.4109, 0.5667, 0.6741], ["O", 0.7109, 0.9862, 0.1018], ["Nb", 0.8386, 0.8876, 0.0004], ["O", 0.5551, 0.0415, 0.5477], ["O", 0.3195, 0.0514, 0.6007], ["Nb", 0.0072, 0.1206, 0.405], ["Nb", 0.0266, 0.1551, 0.0931], ["Nb", 0.6336, 0.0722, 0.7207], ["Nb", 0.7061, 0.2627, 0.281], ["O", 0.6397, 0.1394, 0.8558], ["O", 0.5722, 0.3232, 0.243], ["O", 0.7909, 0.9976, 0.9001], ["O", 0.6362, 0.611, 0.9018], ["O", 0.3144, 0.8457, 0.0659], ["O", 0.9609, 0.1579, 0.583], ["O", 0.4977, 0.6085, 0.4554], ["O", 0.4712, 0.9595, 0.1787], ["O", 0.7694, 0.2967, 0.9344], ["O", 0.6683, 0.2436, 0.4499], ["O", 0.0347, 0.6226, 0.1525], ["O", 0.8772, 0.6461, 0.3436], ["O", 0.4112, 0.8217, 0.6126], ["Nb", 0.315, 0.4437, 0.6122], ["Hf", 0.95, 0.7965, 0.7563], ["O", 0.7233, 0.7926, 0.9706], ["Nb", 0.3647, 0.5984, 0.378], ["O", 0.0851, 0.2499, 0.4286], ["O", 0.6112, 0.9205, 0.7542], ["O", 0.9134, 0.905, 0.3823], ["O", 0.4891, 0.3974, 0.5772], ["O", 0.154, 0.1511, 0.7455], ["O", 0.4366, 0.2317, 0.4023], ["O", 0.7187, 0.5444, 0.5085], ["O", 0.1437, 0.1057, 0.0264], ["O", 0.7892, 0.3938, 0.3316], ["O", 0.6835, 0.8479, 0.3043], ["O", 0.0199, 0.6451, 0.755], ["O", 0.7794, 0.0673, 0.6487], ["O", 0.5945, 0.6875, 0.6973], ["O", 0.8503, 0.1547, 0.4003], ["Nb", 0.0093, 0.1098, 0.7263], ["Nb", 0.7939, 0.2034, 0.5537], ["O", 0.7904, 0.7735, 0.7623], ["O", 0.4851, 0.1599, 0.6991], ["O", 0.2756, 0.7606, 0.8213], ["O", 0.8414, 0.4868, 0.902], ["Nb", 0.6425, 0.7698, 0.8191], ["O", 0.4163, 0.4862, 0.2701], ["Nb", 0.6185, 0.9734, 0.2236], ["Nb", 0.1553, 0.3942, 0.3948], ["O", 0.3462, 0.7255, 0.287], ["Hf", 0.526, 0.2371, 0.5474], ["O", 0.8527, 0.3533, 0.55], ["O", 0.2112, 0.5478, 0.7064], ["O", 0.998, 0.3092, 0.031], ["O", 0.7778, 0.22, 0.1517], ["Nb", 0.0612, 0.8445, 0.4932], ["O", 0.343, 0.9966, 0.8459], ["O", 0.2359, 0.3164, 0.2827], ["O", 0.9605, 0.5486, 0.5555], ["Nb", 0.8459, 0.4808, 0.4541], ["O", 0.9297, 0.1945, 0.8318]]}, "structure_after_r2scan": {"lattice_angstrom": [[12.166, 0.223, -0.217], [0.223, 11.65, 0.396], [-0.217, 0.396, 11.863]], "sites_fractional": [["O", 0.3203, 0.4188, 0.4401], ["O", 0.5795, 0.1451, 0.0976], ["O", 0.0288, 0.3926, 0.7747], ["O", 0.5036, 0.7873, 0.8904], ["Nb", 0.6886, 0.4567, 0.8783], ["O", 0.0917, 0.997, 0.4768], ["O", 0.6527, 0.451, 0.7317], ["O", 0.0281, 0.1199, 0.2525], ["O", 0.1616, 0.7787, 0.5866], ["Nb", 0.9296, 0.3409, 0.8935], ["Hf", 0.7347, 0.1454, 0.0203], ["Nb", 0.0678, 0.5132, 0.6772], ["O", 0.182, 0.5494, 0.318], ["O", 0.0231, 0.9436, 0.7439], ["Hf", 0.3348, 0.1372, 0.753], ["O", 0.5692, 0.3811, 0.962], ["O", 0.9016, 0.0633, 0.0483], ["Nb", 0.4044, 0.9687, 0.5243], ["O", 0.6518, 0.1071, 0.3096], ["O", 0.1977, 0.9556, 0.2105], ["O", 0.9424, 0.8318, 0.9243], ["O", 0.3987, 0.2841, 0.1234], ["O", 0.9364, 0.8104, 0.5832], ["O", 0.2849, 0.6154, 0.5092], ["Nb", 0.3625, 0.8376, 0.9103], ["O", 0.8754, 0.8319, 0.163], ["Nb", 0.0324, 0.6105, 0.2903], ["Nb", 0.841, 0.8148, 0.3107], ["O", 0.3183, 0.3077, 0.6876], ["O", 0.3843, 0.2099, 0.9004], ["O", 0.6671, 0.2265, 0.6604], ["O", 0.048, 0.7595, 0.3574], ["O", 0.004, 0.4549, 0.3581], ["O", 0.3547, 0.9373, 0.3822], ["Nb", 0.4888, 0.2502, 0.0013], ["Hf", 0.5688, 0.5459, 0.5957], ["O", 0.1561, 0.422, 0.5536], ["Hf", 0.3018, 0.7018, 0.6622], ["Nb", 0.3959, 0.333, 0.274], ["Nb", 0.3255, 0.8891, 0.2217], ["O", 0.4179, 0.5627, 0.6731], ["O", 0.7165, 0.9831, 0.1066], ["Nb", 0.8303, 0.893, 0.0029], ["O", 0.5363, 0.0393, 0.5148], ["O", 0.3208, 0.0801, 0.5892], ["Nb", 0.002, 0.1209, 0.4058], ["Nb", 0.025, 0.1425, 0.0894], ["Nb", 0.6586, 0.0824, 0.7673], ["Nb", 0.7083, 0.2727, 0.2924], ["O", 0.6099, 0.1654, 0.8939], ["O", 0.5759, 0.3367, 0.2517], ["O", 0.7683, 0.0256, 0.8955], ["O", 0.653, 0.6061, 0.8971], ["O", 0.3344, 0.8379, 0.0637], ["O", 0.9676, 0.1497, 0.5821], ["O", 0.4926, 0.6075, 0.4445], ["O", 0.4678, 0.9667, 0.196], ["O", 0.7815, 0.2929, 0.925], ["O", 0.6676, 0.2457, 0.4617], ["O", 0.0108, 0.6199, 0.1474], ["O", 0.8666, 0.6461, 0.3519], ["O", 0.398, 0.8294, 0.6145], ["Nb", 0.3247, 0.4431, 0.6055], ["Hf", 0.9474, 0.7895, 0.7595], ["O", 0.7211, 0.8063, 0.9615], ["Nb", 0.3568, 0.5964, 0.3717], ["O", 0.0876, 0.2452, 0.4233], ["O", 0.6206, 0.9294, 0.7566], ["O", 0.9074, 0.9302, 0.3818], ["O", 0.4889, 0.3904, 0.5751], ["O", 0.163, 0.1371, 0.7442], ["O", 0.4396, 0.2331, 0.3961], ["O", 0.7186, 0.5516, 0.5147], ["O", 0.1325, 0.0899, 0.017], ["O", 0.7873, 0.4047, 0.3436], ["O", 0.6916, 0.8597, 0.3021], ["O", 0.0277, 0.6394, 0.7573], ["O", 0.8005, 0.0748, 0.6795], ["O", 0.5947, 0.6896, 0.6815], ["O", 0.8489, 0.1706, 0.4072], ["Nb", 0.0209, 0.1006, 0.7293], ["Nb", 0.7982, 0.2047, 0.5647], ["O", 0.7914, 0.7617, 0.7606], ["O", 0.4981, 0.1338, 0.7075], ["O", 0.2786, 0.7449, 0.8218], ["O", 0.8498, 0.4831, 0.8776], ["Nb", 0.644, 0.7632, 0.8051], ["O", 0.4033, 0.4935, 0.2578], ["Nb", 0.6144, 0.9962, 0.2203], ["Nb", 0.1566, 0.3917, 0.3935], ["O", 0.3239, 0.7329, 0.286], ["Hf", 0.5278, 0.2186, 0.5488], ["O", 0.8483, 0.3533, 0.5691], ["O", 0.2209, 0.5398, 0.7058], ["O", 0.0021, 0.3052, 0.0324], ["O", 0.7766, 0.2353, 0.16], ["Nb", 0.0495, 0.8419, 0.4918], ["O", 0.3465, 0.9833, 0.8425], ["O", 0.2369, 0.3212, 0.278], ["O", 0.9648, 0.5475, 0.5558], ["Nb", 0.8429, 0.4943, 0.4584], ["O", 0.9467, 0.1906, 0.8318]]}, "run_times": ["r²SCAN and HSE06 on the channel's crystal in our DFT code (4 atoms): 11 s on 16 vCPUs (Intel Xeon).", "melt and quench of the insulator on the channel with PET-MAD, 10 runs (279 atoms): 1,127 to 3,699 s each on 16 vCPUs (AMD EPYC).", "r²SCAN relaxation of the stack in our DFT code, 10 runs (369 atoms): 445 to 781 s each on 16 vCPUs (AMD EPYC, Intel Xeon).", "melt, quench and vibrations of the glass with PET-MAD, on its energy's gradient, 6 runs (102 atoms): 3,603 to 4,443 s each on 4 vCPUs (AMD EPYC).", "r²SCAN relaxation of the glass in our DFT code, 6 runs (102 atoms): 138 to 469 s each on 16 vCPUs (AMD EPYC, Intel Xeon).", "levels of the glass in our DFT code, once with HSE06 and twice with dielectric-dependent PBE0, 6 runs (102 atoms): 282 to 791 s each on 16 vCPUs (AMD EPYC, Intel Xeon)."]}